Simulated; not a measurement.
{"formula": "SrMg6In4", "space_group": "P-6m2", "property": "Bader charges", "method": {"name": "r²SCAN, with Bader's analysis of the density", "program": "our DFT code", "known_error": "In our tests on over 100 crystals, our DFT code's and VASP's mean charges of an element differed by 0.01 e in the median, and by about 0.3 e at most, in perchlorates, where our DFT code's match a calculation with all the electrons."}, "notes": ["Sites are numbered by element in the order of the structure's list, and are given only where an element's atoms differ by 0.05 e or more.", "A Bader charge is not an oxidation state: in a salt it's usually smaller, and in an alloy it also counts how the atoms share the space.", "Our own script averages the atoms' charges, and gives any maximum of the density on a bond between two like atoms of a non-metal or metalloid to those atoms.", "Electrons between the atoms, as in an electride, count as an atom's unless the density has a maximum there."], "structure": {"cell": {"a": 8.325, "c": 4.645}, "sites": [["Sr", "1a", 0, 0, 0], ["Mg", "3j", 0.5336, 0.4664, 0], ["Mg", "3k", 0.2073, 0.7927, 0.5], ["In", "1c", "1/3", "2/3", 0], ["In", "3k", 0.8004, 0.1996, 0.5]], "relaxed_in": "r²SCAN", "starting_structure": "a calculated one from the Alexandria database"}, "values": {"mean_charges_e": {"Sr": 1.37, "Mg": 1.37, "In": -2.4}, "charges_of_unlike_sites_e": {"Mg1": 1.41, "Mg2": 1.33, "In1": -3.34, "In2": -2.09}, "mean_basin_volumes_Å3": {"Sr": 23.7, "Mg": 9.2, "In": 50.0}}, "ground_state": {"method": "r²SCAN", "program": "our DFT code", "energy_above_hull_meV_per_atom": 17, "magnetic_order": "none"}, "run_times": {"this_property": ["Our DFT code, r²SCAN single point with Bader charges (11 atoms, 396 k-points): 37 s on 4 vCPUs (AMD EPYC)."]}}